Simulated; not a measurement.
{"material": "amorphous La₀.₈Si₀.₂O₀.₉₇N₀.₄₂ on monolayer MoS₂", "family": "amorphous insulators on monolayer channels", "design": {"channel": "MoS2", "host": "La", "guest": "Si", "share": 0.2, "nitrogen": 0.3}, "what": "one cell of amorphous La₀.₈Si₀.₂O₀.₉₇N₀.₄₂", "formula": "La33N17O40Si8", "method": "Quenched from the melt with the learned potential PET-MAD, which also gave the vibrations, and relaxed with its cell in r²SCAN (our DFT code). The gap with vibrations is from one snapshot, so its difference from the gap at rest is noisy. A gap is at Γ. It passes over one filled level for every 20 anions, and up to as many empty ones that are spread over fewer than ten atoms. The optical permittivity is from r²SCAN in VASP.", "check_against_measurements": {"summary": "This method failed its check, against 20 barriers for holes by photoemission on MoS₂ and WS₂ of one or more layers. A change of insulator was 1.31 eV off (root mean square), where 0.5 was allowed and predicting no change gives 1.28. The values were 1.0 eV off, and the worst, one each of TiO₂ and ZnO, 2.5 eV. Three changes of channel on silica were 0.95 eV off, against 0.57. Six conduction edges by internal photoemission were from 0.4 eV too low to 1.4 eV too high. These figures are from before hydrogen was tethered to the anions in the melt. The channel's gap, which the barrier for electrons subtracts, is unchecked, as are the density, the permittivity and the bonds.", "properties": {}}, "caveats": ["By our own rule, a cell is partly crystallised if its cations' strongest Bragg peak is over half a perfect crystal's. Glassy ones have 0.15 to 0.4 of it, and some lie between.", "The hybrid's gaps of these glasses can miss those of real films by about 2 eV either way. Silica's is 9.9 eV against a measured 8.9 (Afanas'ev and Stesmans, 2000)."], "quench_ps": 13.8, "partly_crystallised": false, "density_g_cm3": 5.642, "optical_permittivity_zz": 4.608, "gap_ev": {"r2scan": 2.681, "hse06": 3.45, "dielectric_dependent_pbe0": 3.939, "dielectric_dependent_pbe0_with_vibrations": 3.737}, "cations": {"La": {"anions_around": 6.182, "median_bond_angstrom": 2.501}, "Si": {"anions_around": 4.0, "median_bond_angstrom": 1.684}}, "largest_force_left_ev_angstrom": 0.039, "structure_from_learned_potential": {"lattice_angstrom": [[11.854, 0.0, 0.0], [0.0, 11.854, 0.0], [0.0, 0.0, 11.854]], "sites_fractional": [["O", 0.6028, 0.1817, 0.4975], ["La", 0.313, 0.1272, 0.1459], ["La", 0.5189, 0.956, 0.9869], ["N", 0.6851, 0.0022, 0.8568], ["La", 0.768, 0.2932, 0.5218], ["La", 0.1311, 0.8137, 0.7306], ["O", 0.916, 0.5922, 0.7758], ["O", 0.8476, 0.7373, 0.2088], ["La", 0.3177, 0.1207, 0.7825], ["O", 0.987, 0.5355, 0.9832], ["O", 0.1978, 0.1751, 0.5632], ["O", 0.6697, 0.9227, 0.1602], ["N", 0.6217, 0.3381, 0.9395], ["N", 0.1179, 0.6807, 0.5414], ["Si", 0.2559, 0.7164, 0.5263], ["La", 0.2927, 0.6921, 0.999], ["O", 0.3433, 0.6529, 0.6217], ["O", 0.7729, 0.1641, 0.1552], ["O", 0.1774, 0.8785, 0.1012], ["La", 0.0001, 0.0739, 0.6673], ["Si", 0.1537, 0.2917, 0.6205], ["La", 0.6647, 0.7236, 0.1403], ["N", 0.3768, 0.189, 0.3613], ["N", 0.3854, 0.5441, 0.9025], ["O", 0.7208, 0.336, 0.3042], ["Si", 0.6061, 0.3574, 0.7937], ["O", 0.7227, 0.5268, 0.1372], ["O", 0.2675, 0.8504, 0.5745], ["O", 0.1552, 0.0016, 0.7935], ["La", 0.8474, 0.9578, 0.2042], ["N", 0.2002, 0.3329, 0.2714], ["La", 0.9656, 0.8113, 0.4606], ["O", 0.2462, 0.9455, 0.3027], ["La", 0.5664, 0.4308, 0.222], ["N", 0.0121, 0.2909, 0.6397], ["O", 0.0196, 0.5575, 0.2519], ["O", 0.7906, 0.9385, 0.4066], ["La", 0.4916, 0.5957, 0.4609], ["La", 0.5387, 0.6648, 0.8503], ["O", 0.4522, 0.0014, 0.1773], ["Si", 0.8187, 0.2466, 0.2573], ["La", 0.8254, 0.8638, 0.8624], ["La", 0.0277, 0.3124, 0.8491], ["O", 0.5913, 0.6965, 0.644], ["La", 0.3134, 0.4818, 0.7349], ["La", 0.5803, 0.0575, 0.326], ["O", 0.8433, 0.6686, 0.4785], ["La", 0.071, 0.3873, 0.1214], ["O", 0.5567, 0.6342, 0.286], ["O", 0.113, 0.5079, 0.7946], ["La", 0.0207, 0.513, 0.5992], ["Si", 0.858, 0.0474, 0.4572], ["O", 0.9424, 0.122, 0.8595], ["N", 0.4798, 0.9227, 0.4207], ["N", 0.9983, 0.0209, 0.4724], ["N", 0.4055, 0.4316, 0.3689], ["La", 0.7763, 0.4939, 0.9544], ["La", 0.4599, 0.301, 0.5236], ["O", 0.4378, 0.8323, 0.8242], ["La", 0.4644, 0.8463, 0.6258], ["N", 0.8426, 0.1586, 0.3693], ["O", 0.6542, 0.4905, 0.7795], ["La", 0.0767, 0.0373, 0.9782], ["O", 0.7148, 0.7082, 0.9368], ["La", 0.6332, 0.0899, 0.6843], ["O", 0.952, 0.8732, 0.6962], ["La", 0.4071, 0.8194, 0.2655], ["La", 0.2081, 0.5395, 0.3313], ["Si", 0.1372, 0.9313, 0.2233], ["La", 0.0207, 0.7116, 0.1154], ["La", 0.0594, 0.1983, 0.3607], ["La", 0.8453, 0.5332, 0.3122], ["N", 0.3923, 0.1175, 0.96], ["O", 0.8091, 0.0869, 0.5839], ["N", 0.4723, 0.3302, 0.7432], ["Si", 0.345, 0.3178, 0.294], ["La", 0.4249, 0.3326, 0.964], ["O", 0.1342, 0.2302, 0.9955], ["N", 0.0902, 0.7182, 0.8999], ["La", 0.7437, 0.5825, 0.6204], ["N", 0.4136, 0.3125, 0.1617], ["N", 0.9409, 0.3177, 0.2404], ["O", 0.2169, 0.2946, 0.7474], ["O", 0.4723, 0.7657, 0.0615], ["La", 0.311, 0.0312, 0.4692], ["O", 0.0389, 0.8516, 0.2711], ["O", 0.2125, 0.6137, 0.148], ["O", 0.879, 0.3319, 0.9666], ["O", 0.4392, 0.0473, 0.6484], ["Si", 0.0277, 0.5953, 0.8638], ["O", 0.702, 0.2709, 0.7334], ["O", 0.6182, 0.4476, 0.5242], ["La", 0.759, 0.1799, 0.9538], ["O", 0.1962, 0.4086, 0.5586], ["O", 0.8693, 0.4517, 0.4977], ["N", 0.3195, 0.6926, 0.4016], ["O", 0.0887, 0.0598, 0.1976], ["O", 0.9231, 0.9169, 0.0234]]}, "structure_after_r2scan": {"lattice_angstrom": [[12.143, 0.266, 0.023], [0.266, 11.607, 0.029], [0.023, 0.029, 11.881]], "sites_fractional": [["O", 0.5934, 0.187, 0.4758], ["La", 0.2952, 0.1383, 0.1313], ["La", 0.5158, 0.9579, 0.9927], ["N", 0.6878, 0.0101, 0.85], ["La", 0.7493, 0.3003, 0.4938], ["La", 0.1192, 0.7994, 0.7441], ["O", 0.9145, 0.6105, 0.7796], ["O", 0.8299, 0.7127, 0.2093], ["La", 0.3197, 0.068, 0.7914], ["O", 0.967, 0.5334, 0.9876], ["O", 0.2272, 0.1518, 0.5951], ["O", 0.6429, 0.9262, 0.1712], ["N", 0.6044, 0.3529, 0.8925], ["N", 0.1462, 0.6559, 0.5662], ["Si", 0.2719, 0.7151, 0.5571], ["La", 0.2885, 0.6959, 0.0164], ["O", 0.3538, 0.6796, 0.6691], ["O", 0.7893, 0.1668, 0.1355], ["O", 0.1587, 0.8688, 0.1077], ["La", 0.9971, 0.0715, 0.6791], ["Si", 0.1766, 0.2725, 0.65], ["La", 0.6505, 0.7159, 0.1364], ["N", 0.3541, 0.1788, 0.3539], ["N", 0.373, 0.5498, 0.9033], ["O", 0.7315, 0.3375, 0.2886], ["Si", 0.6026, 0.3875, 0.7498], ["O", 0.6844, 0.5207, 0.1081], ["O", 0.252, 0.8582, 0.5838], ["O", 0.1392, 0.9858, 0.8181], ["La", 0.8181, 0.9618, 0.2137], ["N", 0.205, 0.3516, 0.2739], ["La", 0.0033, 0.8115, 0.4588], ["O", 0.1999, 0.8511, 0.3344], ["La", 0.5595, 0.4365, 0.2276], ["N", 0.0401, 0.2749, 0.6724], ["O", 0.0387, 0.5681, 0.2483], ["O", 0.8312, 0.9284, 0.4196], ["La", 0.5063, 0.5601, 0.4981], ["La", 0.5119, 0.6819, 0.8359], ["O", 0.4093, 0.9816, 0.1716], ["Si", 0.831, 0.2461, 0.2405], ["La", 0.817, 0.8619, 0.8643], ["La", 0.0326, 0.3069, 0.8671], ["O", 0.595, 0.7279, 0.6299], ["La", 0.2987, 0.4961, 0.7349], ["La", 0.5284, 0.0658, 0.3143], ["O", 0.9082, 0.6421, 0.4896], ["La", 0.0839, 0.4, 0.1287], ["O", 0.5484, 0.6348, 0.2884], ["O", 0.0989, 0.4964, 0.8059], ["La", 0.0245, 0.4971, 0.6007], ["Si", 0.8846, 0.0515, 0.4524], ["O", 0.9333, 0.1118, 0.8699], ["N", 0.441, 0.9359, 0.4187], ["N", 0.0225, 0.0304, 0.4795], ["N", 0.4104, 0.4163, 0.3829], ["La", 0.7613, 0.5059, 0.9312], ["La", 0.4198, 0.2572, 0.5388], ["O", 0.4264, 0.8765, 0.8212], ["La", 0.4564, 0.8684, 0.6031], ["N", 0.8572, 0.1515, 0.3504], ["O", 0.6731, 0.5101, 0.7447], ["La", 0.0544, 0.0252, 0.9931], ["O", 0.6933, 0.718, 0.922], ["La", 0.6481, 0.0845, 0.6681], ["O", 0.9476, 0.8649, 0.6919], ["La", 0.4004, 0.7882, 0.278], ["La", 0.2246, 0.5481, 0.3534], ["Si", 0.1283, 0.9134, 0.2348], ["La", 0.9955, 0.718, 0.1143], ["La", 0.0524, 0.2418, 0.381], ["La", 0.8593, 0.5263, 0.3214], ["N", 0.3979, 0.1235, 0.955], ["O", 0.8242, 0.1035, 0.5698], ["N", 0.4835, 0.4121, 0.6725], ["Si", 0.3465, 0.3172, 0.2947], ["La", 0.4277, 0.3352, 0.955], ["O", 0.1264, 0.2106, 0.0185], ["N", 0.0857, 0.7084, 0.915], ["La", 0.763, 0.6375, 0.6218], ["N", 0.4157, 0.3111, 0.1621], ["N", 0.9444, 0.3248, 0.222], ["O", 0.2495, 0.2846, 0.768], ["O", 0.4698, 0.7588, 0.0378], ["La", 0.2528, 0.0204, 0.4376], ["O", 0.0035, 0.871, 0.258], ["O", 0.2805, 0.6376, 0.1933], ["O", 0.8563, 0.3386, 0.9055], ["O", 0.4601, 0.0746, 0.6529], ["Si", 0.0175, 0.5923, 0.8725], ["O", 0.682, 0.28, 0.6917], ["O", 0.705, 0.5085, 0.4836], ["La", 0.7487, 0.1893, 0.9353], ["O", 0.2062, 0.3825, 0.5685], ["O", 0.9396, 0.3911, 0.4607], ["N", 0.3524, 0.6817, 0.4462], ["O", 0.1387, 0.0525, 0.2415], ["O", 0.9015, 0.9032, 0.0355]]}, "run_times": ["r²SCAN and HSE06 on the channel in our DFT code, 2 runs (3 to 12 atoms): 8 to 30 s each on 16 vCPUs (AMD EPYC, Intel Xeon).", "melt, quench and vibrations of the glass with PET-MAD, 6 runs (98 atoms): 1,778 to 2,466 s each on 4 vCPUs (AMD EPYC).", "r²SCAN relaxation of the glass in our DFT code, 6 runs (98 atoms): 191 to 949 s each on 16 vCPUs (AMD EPYC, Intel Xeon).", "levels of the glass in our DFT code, once with HSE06 and twice with dielectric-dependent PBE0, 6 runs (98 atoms): 305 to 619 s each on 16 vCPUs (AMD EPYC, Intel Xeon).", "melt and quench of the film with PET-MAD, 16 runs (119 atoms): 1,715 to 2,528 s each on 4 vCPUs (AMD EPYC).", "relaxation of the sheet on the film with PET-MAD and D3, 16 runs (155 atoms): 353 to 693 s each on 4 vCPUs (AMD EPYC).", "r²SCAN+rVV10 relaxation of the stack in our DFT code, 15 runs (155 atoms): 92 to 484 s each on 16 vCPUs (AMD EPYC, Intel Xeon).", "r²SCAN+rVV10 relaxation of the stack in our DFT code, with no result as it stopped with an error, 2 runs: 396 to 508 s each on 16 vCPUs (AMD EPYC)."]}